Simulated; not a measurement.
{"formula": "BaCu2V2O8", "space_group": "P-1", "property": "magnetic ground state among collinear orders", "method": {"name": "r²SCAN", "program": "dft", "known_error": "On insulators without a U in our tests, it told rightly whether a magnet has a net moment or is an antiferromagnet in 124 of 135, missed measured ordered moments by 0.4 μB on average, and gave an order to 9 of 22 that really have none. Its competing phases and elements may have used any of our builds. Put on one zero, their energies agreed within 0.13 meV per atom in nine of ten, but about one magnetic run in fifty ended in another state."}, "notes": ["The moments are spins alone, and a site's is that within a sphere whose radius is about 0.4 of its atom's shortest bond.", "A label such as O1 counts that element's sites, in the structure's order."], "caution": "Some of these results are doubtful; see the notes after them.", "structure": {"cell": {"a": 4.942, "b": 5.002, "c": 7.907, "alpha": 88.12, "beta": 73.25, "gamma": 64.84}, "sites": [["Ba", "1a", 0, 0, 0], ["Cu", "2i", 0.3359, 0.8238, 0.4855], ["V", "2i", 0.186, 0.4017, 0.272], ["O", "2i", 0.1498, 0.7519, 0.3197], ["O", "2i", 0.1777, 0.5979, 0.6551], ["O", "2i", 0.3026, 0.3364, 0.0525], ["O", "2i", 0.4648, 0.1083, 0.35]], "relaxed_in": "r²SCAN", "starting_structure": "a calculated one from the Open Quantum Materials Database"}, "values": {"magnetic_order": "antiferromagnetic", "kind_of_order_is_decided_in_this_method": true, "net_moment_μB_per_formula_unit": 0.0, "site_moments_μB": {"Cu": [0.64, -0.64], "O1": [0.05, -0.05], "O2": [0.05, -0.05]}, "list_of_orders_from_another_structure_or_filling": [{"order": "parallel spins", "energy_meV_per_magnetic_atom": 0}, {"order": "spins opposed in none of the Cu–Cu pairs at 2.89 Å, none at 5.78 Å and all at 7.73 Å", "energy_meV_per_magnetic_atom": 0.2}, {"order": "spins opposed in 1/3 of the Cu–Cu pairs at 2.89 Å, all at 5.78 Å and none at 7.73 Å", "energy_meV_per_magnetic_atom": 29}, {"order": "spins opposed in 1/3 of the Cu–Cu pairs at 2.89 Å, all at 5.78 Å and all at 7.73 Å", "energy_meV_per_magnetic_atom": 29}, {"order": "the ground state's order (spins opposed in all of the Cu–Cu pairs at 2.89 Å, all at 5.78 Å and all at 7.73 Å)", "energy_meV_per_magnetic_atom": 138}]}, "ground_state": {"method": "r²SCAN", "program": "dft", "energy_above_hull_meV_per_atom": 17}, "notes_on_the_results": {"notes": ["By their coarse meshes of k-points, the list's energies can be several meV off.", "The runs in the list of orders had another structure, spin state or filling of the orbitals than the ground state, so their energies don't measure the coupling of its spins.", "The crystal's relaxation began in space group R-3 with 13 atoms in the primitive cell, and didn't keep that symmetry.", "Another structure of this formula, a measured one (COD 2002467) in space group I-42d, lies 16 meV per atom below the crystal.", "Spins are opposed in all of the Cu–Cu pairs at 2.91 Å and in all at 2.97 Å. The spins form alternating (010) layers, 1.6 to 2.9 Å apart.", "This is the lowest state found from 13 collinear starts. The list's distances and energies, per Cu, are from rougher runs with fewer k-points, on the structure to which parallel spins first relaxed. With the two compared states relaxed and with the full k-points, this state lies 43 meV per Cu below parallel spins. The list leaves out further states, from +34 up. In the list, the states at 0, +0.2 and +138 are metals.", "This order ends lower than in the list, after a relaxation that strains the crystal by up to 8.9% and shifts atoms by up to 0.26 Å.", "Parallel spins gain 93 meV per Cu by a distortion that changes the crystal's symmetry, to which an opposed order led, and the comparison allows for that.", "Without a U, the gap in r²SCAN of a compound with moments on an open d shell can be several times too narrow."]}}